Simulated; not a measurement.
{"material": "amorphous Sc₀.₇Ga₀.₃O₁.₅ on 4H-SiC", "family": "amorphous insulators on GaN and silicon carbide", "design": {"channel": "4H-SiC", "host": "Sc", "guest": "Ga", "share": 0.3, "nitrogen": 0}, "what": "one periodic stack of partly crystallised Sc₀.₇Ga₀.₃O₁.₅ and 4H-SiC(0001), with two interfaces", "formula": "Ga12Sc28C120H24O72Si120", "method": "Quenched from the melt with the learned potential PET-MAD, and partly relaxed in r²SCAN with the channel's inner planes held. The barriers use this stack's line-up, HSE06 edges for the channel, and dielectric-dependent PBE0 edges for the vibrating glass. The channel is two mirrored halves, whose backs are capped with hydrogen and face each other across a gap.", "check_against_measurements": {"summary": "Barriers for holes were compared with 18 photoemission values from three groups, mostly of simple oxides on GaN. A change of insulator within one group's values was 0.63 eV off, against 1.03 eV for predicting no change, but among the metal oxides alone it was hardly better than predicting no change. Barriers for electrons failed the same check (1.6 eV off, no better than no change), and oxynitrides, the interface's own dipole and the other properties are unchecked.", "properties": {"barrier for holes": {"bar": "missed, with an error in a change of 0.63 eV, where 0.5 was allowed and predicting no change gives 1.03", "least_change_taken_as_resolved": "0.65 eV"}}, "failed": {"barrier for electrons": "an error in a change of 1.63 eV, against a bar of 0.50 and 1.60 for predicting no change"}}, "known_limit": "Against 12 measured cases on GaN and SiC, ten of this method's conduction edges were within about 0.8 eV, as often high as low. MgO's was about 3 eV too low, and that of an oxide of Al and Ti 1.5 eV too high. So a change in the barrier for electrons between insulators was no better than predicting none.", "caveats": ["By our own rule, a cell is partly crystallised if its cations' strongest Bragg peak is over half a perfect crystal's. Glassy ones have 0.15 to 0.4 of it, and some lie between.", "The hybrid's gaps of these glasses can miss those of real films by about 2 eV either way. Silica's is 9.9 eV against a measured 8.9 (Afanas'ev and Stesmans, 2000), and MgO's barriers on GaN are 2.3 eV for holes and 0.1 for electrons, against a measured 1.2 and 2.8 (Supardan and colleagues, 2019)."], "quench_ps": 13.8, "partly_crystallised": true, "strongest_bragg_peak_of_the_cations": 0.55, "barriers_ev": {"electrons": 0.608, "holes": 1.967}, "r2scan_gap_at_one_k_point_ev": 2.899, "largest_force_left_ev_angstrom": 0.061, "structure_from_learned_potential": {"lattice_angstrom": [[9.228, 5.328, 0.0], [-9.228, 5.328, 0.0], [0.0, 0.0, 43.307]], "sites_fractional": [["Si", 0.9993, 0.4992, 0.6323], ["Si", 0.1654, 0.8308, 0.6334], ["Si", 0.0009, 0.9995, 0.6332], ["Si", 0.1647, 0.3319, 0.6322], ["Si", 0.3324, 0.6652, 0.6333], ["Si", 0.3336, 0.167, 0.6332], ["Si", 0.5009, 0.4974, 0.6341], ["Si", 0.6645, 0.8316, 0.6332], ["Si", 0.498, 0.9981, 0.6319], ["Si", 0.6661, 0.3329, 0.6331], ["Si", 0.832, 0.6635, 0.6331], ["Si", 0.8344, 0.167, 0.6314], ["C", 0.1652, 0.6656, 0.6183], ["C", 0.3306, 0.9987, 0.6187], ["C", 0.1672, 0.1661, 0.6184], ["C", 0.3342, 0.4983, 0.6192], ["C", 0.4985, 0.8321, 0.6181], ["C", 0.4998, 0.3316, 0.6187], ["C", 0.6662, 0.6645, 0.6188], ["C", 0.8336, 0.999, 0.6187], ["C", 0.666, 0.1662, 0.6183], ["C", 0.8324, 0.4983, 0.6185], ["C", 0.9987, 0.8311, 0.619], ["C", 0.0003, 0.3342, 0.6176], ["Si", 0.1664, 0.6666, 0.5748], ["Si", 0.3325, 0.9996, 0.5748], ["Si", 0.1669, 0.1666, 0.5748], ["Si", 0.3338, 0.4998, 0.5751], ["Si", 0.4997, 0.833, 0.5748], ["Si", 0.4998, 0.3331, 0.5749], ["Si", 0.6664, 0.666, 0.5751], ["Si", 0.8333, 0.9995, 0.5749], ["Si", 0.6664, 0.1667, 0.5746], ["Si", 0.8331, 0.4998, 0.5747], ["Si", 0.9996, 0.8328, 0.575], ["Si", 0.0003, 0.3337, 0.5743], ["C", 0.1667, 0.5, 0.5602], ["C", 0.3333, 0.8333, 0.5602], ["C", 0.1667, 1.0, 0.5602], ["C", 0.3333, 0.3333, 0.5602], ["C", 0.5, 0.6667, 0.5602], ["C", 0.5, 0.1667, 0.5602], ["C", 0.6667, 0.5, 0.5602], ["C", 0.8333, 0.8333, 0.5602], ["C", 0.6667, 1.0, 0.5602], ["C", 0.8333, 0.3333, 0.5602], ["C", 0.0, 0.6667, 0.5602], ["C", 0.0, 0.1667, 0.5602], ["Si", 0.1667, 0.5, 0.5165], ["Si", 0.3333, 0.8333, 0.5165], ["Si", 0.1667, 1.0, 0.5165], ["Si", 0.3333, 0.3333, 0.5165], ["Si", 0.5, 0.6667, 0.5165], ["Si", 0.5, 0.1667, 0.5165], ["Si", 0.6667, 0.5, 0.5165], ["Si", 0.8333, 0.8333, 0.5165], ["Si", 0.6667, 1.0, 0.5165], ["Si", 0.8333, 0.3333, 0.5165], ["Si", 0.0, 0.6667, 0.5165], ["Si", 0.0, 0.1667, 0.5165], ["C", 0.1667, 0.6667, 0.502], ["C", 0.3333, 0.0, 0.502], ["C", 0.1667, 0.1667, 0.502], ["C", 0.3333, 0.5, 0.502], ["C", 0.5, 0.8333, 0.502], ["C", 0.5, 0.3333, 0.502], ["C", 0.6667, 0.6667, 0.502], ["C", 0.8333, 0.0, 0.502], ["C", 0.6667, 0.1667, 0.502], ["C", 0.8333, 0.5, 0.502], ["C", 0.0, 0.8333, 0.502], ["C", 0.0, 0.3333, 0.502], ["Si", 0.1667, 0.6667, 0.4584], ["Si", 0.3333, 0.0, 0.4584], ["Si", 0.1667, 0.1667, 0.4584], ["Si", 0.3333, 0.5, 0.4584], ["Si", 0.5, 0.8333, 0.4584], ["Si", 0.5, 0.3333, 0.4584], ["Si", 0.6667, 0.6667, 0.4584], ["Si", 0.8333, 0.0, 0.4584], ["Si", 0.6667, 0.1667, 0.4584], ["Si", 0.8333, 0.5, 0.4584], ["Si", 0.0, 0.8333, 0.4584], ["Si", 0.0, 0.3333, 0.4584], ["C", 1.0, 0.5, 0.444], ["C", 0.1667, 0.8333, 0.444], ["C", 0.0, 0.0, 0.444], ["C", 0.1667, 0.3333, 0.444], ["C", 0.3333, 0.6667, 0.444], ["C", 0.3333, 0.1667, 0.444], ["C", 0.5, 0.5, 0.444], ["C", 0.6667, 0.8333, 0.444], ["C", 0.5, 1.0, 0.444], ["C", 0.6667, 0.3333, 0.444], ["C", 0.8333, 0.6667, 0.444], ["C", 0.8333, 0.1667, 0.444], ["Si", 1.0, 0.5, 0.4002], ["Si", 0.1667, 0.8333, 0.4002], ["Si", 0.0, 0.0, 0.4002], ["Si", 0.1667, 0.3333, 0.4002], ["Si", 0.3333, 0.6667, 0.4002], ["Si", 0.3333, 0.1667, 0.4002], ["Si", 0.5, 0.5, 0.4002], ["Si", 0.6667, 0.8333, 0.4002], ["Si", 0.5, 1.0, 0.4002], ["Si", 0.6667, 0.3333, 0.4002], ["Si", 0.8333, 0.6667, 0.4002], ["Si", 0.8333, 0.1667, 0.4002], ["C", 0.1667, 0.6667, 0.3857], ["C", 0.3333, 0.0, 0.3857], ["C", 0.1667, 0.1667, 0.3857], ["C", 0.3333, 0.5, 0.3857], ["C", 0.5, 0.8333, 0.3857], ["C", 0.5, 0.3333, 0.3857], ["C", 0.6667, 0.6667, 0.3857], ["C", 0.8333, 0.0, 0.3857], ["C", 0.6667, 0.1667, 0.3857], ["C", 0.8333, 0.5, 0.3857], ["C", 0.0, 0.8333, 0.3857], ["C", 0.0, 0.3333, 0.3857], ["H", 0.1667, 0.6667, 0.361], ["H", 0.3333, 0.0, 0.361], ["H", 0.1667, 0.1667, 0.361], ["H", 0.3333, 0.5, 0.361], ["H", 0.5, 0.8333, 0.361], ["H", 0.5, 0.3333, 0.361], ["H", 0.6667, 0.6667, 0.361], ["H", 0.8333, 0.0, 0.361], ["H", 0.6667, 0.1667, 0.361], ["H", 0.8333, 0.5, 0.361], ["H", 0.0, 0.8333, 0.361], ["H", 0.0, 0.3333, 0.361], ["Si", 0.9973, 0.5026, 0.0003], ["Si", 0.1615, 0.8332, 0.9994], ["Si", 0.9997, 0.004, 0.9987], ["Si", 0.1663, 0.3356, 0.0], ["Si", 0.3281, 0.6654, 0.9977], ["Si", 0.3329, 0.1718, 0.9989], ["Si", 0.5028, 0.5049, 0.9994], ["Si", 0.6661, 0.8351, 0.001], ["Si", 0.4961, 0.0001, 0.9982], ["Si", 0.6667, 0.3376, 0.0006], ["Si", 0.8329, 0.6732, 0.0017], ["Si", 0.8268, 0.1645, 0.999], ["C", 0.1647, 0.6682, 0.0142], ["C", 0.3307, 0.0021, 0.0128], ["C", 0.1666, 0.1692, 0.0141], ["C", 0.334, 0.5024, 0.0136], ["C", 0.4966, 0.8337, 0.0132], ["C", 0.4991, 0.3363, 0.0141], ["C", 0.6652, 0.6691, 0.0153], ["C", 0.8327, 0.0022, 0.0142], ["C", 0.6625, 0.1673, 0.014], ["C", 0.8326, 0.504, 0.0149], ["C", 1.0, 0.8383, 0.0148], ["C", 0.9966, 0.3336, 0.0134], ["Si", 0.1665, 0.667, 0.0579], ["Si", 0.3329, 0.0004, 0.0574], ["Si", 0.1668, 0.167, 0.0578], ["Si", 0.3338, 0.5007, 0.0576], ["Si", 0.499, 0.8333, 0.0575], ["Si", 0.4994, 0.3336, 0.058], ["Si", 0.6661, 0.6669, 0.0586], ["Si", 0.8335, 0.0006, 0.0579], ["Si", 0.6657, 0.1663, 0.0578], ["Si", 0.8335, 0.5007, 0.0584], ["Si", 0.0004, 0.8347, 0.0582], ["Si", 0.9993, 0.3331, 0.0577], ["C", 0.1667, 0.5, 0.0726], ["C", 0.3333, 0.8333, 0.0726], ["C", 0.1667, 1.0, 0.0726], ["C", 0.3333, 0.3333, 0.0726], ["C", 0.5, 0.6667, 0.0726], ["C", 0.5, 0.1667, 0.0726], ["C", 0.6667, 0.5, 0.0726], ["C", 0.8333, 0.8333, 0.0726], ["C", 0.6667, 1.0, 0.0726], ["C", 0.8333, 0.3333, 0.0726], ["C", 0.0, 0.6667, 0.0726], ["C", 0.0, 0.1667, 0.0726], ["Si", 0.1667, 0.5, 0.1163], ["Si", 0.3333, 0.8333, 0.1163], ["Si", 0.1667, 1.0, 0.1163], ["Si", 0.3333, 0.3333, 0.1163], ["Si", 0.5, 0.6667, 0.1163], ["Si", 0.5, 0.1667, 0.1163], ["Si", 0.6667, 0.5, 0.1163], ["Si", 0.8333, 0.8333, 0.1163], ["Si", 0.6667, 1.0, 0.1163], ["Si", 0.8333, 0.3333, 0.1163], ["Si", 0.0, 0.6667, 0.1163], ["Si", 0.0, 0.1667, 0.1163], ["C", 0.1667, 0.6667, 0.1308], ["C", 0.3333, 0.0, 0.1308], ["C", 0.1667, 0.1667, 0.1308], ["C", 0.3333, 0.5, 0.1308], ["C", 0.5, 0.8333, 0.1308], ["C", 0.5, 0.3333, 0.1308], ["C", 0.6667, 0.6667, 0.1308], ["C", 0.8333, 0.0, 0.1308], ["C", 0.6667, 0.1667, 0.1308], ["C", 0.8333, 0.5, 0.1308], ["C", 0.0, 0.8333, 0.1308], ["C", 0.0, 0.3333, 0.1308], ["Si", 0.1667, 0.6667, 0.1744], ["Si", 0.3333, 0.0, 0.1744], ["Si", 0.1667, 0.1667, 0.1744], ["Si", 0.3333, 0.5, 0.1744], ["Si", 0.5, 0.8333, 0.1744], ["Si", 0.5, 0.3333, 0.1744], ["Si", 0.6667, 0.6667, 0.1744], ["Si", 0.8333, 0.0, 0.1744], ["Si", 0.6667, 0.1667, 0.1744], ["Si", 0.8333, 0.5, 0.1744], ["Si", 0.0, 0.8333, 0.1744], ["Si", 0.0, 0.3333, 0.1744], ["C", 1.0, 0.5, 0.1888], ["C", 0.1667, 0.8333, 0.1888], ["C", 0.0, 0.0, 0.1888], ["C", 0.1667, 0.3333, 0.1888], ["C", 0.3333, 0.6667, 0.1888], ["C", 0.3333, 0.1667, 0.1888], ["C", 0.5, 0.5, 0.1888], ["C", 0.6667, 0.8333, 0.1888], ["C", 0.5, 1.0, 0.1888], ["C", 0.6667, 0.3333, 0.1888], ["C", 0.8333, 0.6667, 0.1888], ["C", 0.8333, 0.1667, 0.1888], ["Si", 1.0, 0.5, 0.2326], ["Si", 0.1667, 0.8333, 0.2326], ["Si", 0.0, 0.0, 0.2326], ["Si", 0.1667, 0.3333, 0.2326], ["Si", 0.3333, 0.6667, 0.2326], ["Si", 0.3333, 0.1667, 0.2326], ["Si", 0.5, 0.5, 0.2326], ["Si", 0.6667, 0.8333, 0.2326], ["Si", 0.5, 1.0, 0.2326], ["Si", 0.6667, 0.3333, 0.2326], ["Si", 0.8333, 0.6667, 0.2326], ["Si", 0.8333, 0.1667, 0.2326], ["C", 0.1667, 0.6667, 0.2471], ["C", 0.3333, 0.0, 0.2471], ["C", 0.1667, 0.1667, 0.2471], ["C", 0.3333, 0.5, 0.2471], ["C", 0.5, 0.8333, 0.2471], ["C", 0.5, 0.3333, 0.2471], ["C", 0.6667, 0.6667, 0.2471], ["C", 0.8333, 0.0, 0.2471], ["C", 0.6667, 0.1667, 0.2471], ["C", 0.8333, 0.5, 0.2471], ["C", 0.0, 0.8333, 0.2471], ["C", 0.0, 0.3333, 0.2471], ["H", 0.1667, 0.6667, 0.2718], ["H", 0.3333, 0.0, 0.2718], ["H", 0.1667, 0.1667, 0.2718], ["H", 0.3333, 0.5, 0.2718], ["H", 0.5, 0.8333, 0.2718], ["H", 0.5, 0.3333, 0.2718], ["H", 0.6667, 0.6667, 0.2718], ["H", 0.8333, 0.0, 0.2718], ["H", 0.6667, 0.1667, 0.2718], ["H", 0.8333, 0.5, 0.2718], ["H", 0.0, 0.8333, 0.2718], ["H", 0.0, 0.3333, 0.2718], ["O", 0.3202, 0.6595, 0.6702], ["Sc", 0.8, 0.4248, 0.8221], ["O", 0.6569, 0.8241, 0.6701], ["Sc", 0.3361, 0.9892, 0.7006], ["O", 0.6513, 0.3401, 0.7838], ["Sc", 0.196, 0.0424, 0.7683], ["O", 0.7542, 0.7297, 0.8405], ["O", 0.9914, 0.9889, 0.7746], ["O", 0.803, 0.1511, 0.9612], ["O", 0.5781, 0.9252, 0.8495], ["O", 0.7589, 0.6009, 0.9112], ["O", 0.812, 0.8222, 0.723], ["Sc", 0.2961, 0.4223, 0.8733], ["O", 0.6302, 0.4248, 0.8416], ["O", 0.1659, 0.8283, 0.672], ["O", 0.2754, 0.6014, 0.8918], ["Sc", 0.6409, 0.5731, 0.8722], ["Sc", 0.9789, 0.8331, 0.7007], ["O", 0.6015, 0.2482, 0.907], ["O", 0.4785, 0.6598, 0.7336], ["O", 0.1475, 0.8231, 0.9614], ["Sc", 0.5886, 0.1074, 0.873], ["O", 0.9868, 0.6546, 0.7227], ["O", 0.5202, 0.5165, 0.7871], ["O", 0.9418, 0.085, 0.8296], ["Sc", 0.5137, 0.3389, 0.9321], ["O", 0.982, 0.5162, 0.8486], ["O", 0.9769, 0.5027, 0.7842], ["Ga", 0.4487, 0.7999, 0.7541], ["O", 0.9638, 0.4409, 0.9071], ["O", 0.1239, 0.7576, 0.9036], ["O", 0.1664, 0.0031, 0.7216], ["O", 0.6679, 0.3395, 0.6717], ["Sc", 0.5844, 0.1318, 0.7643], ["Sc", 0.7307, 0.033, 0.8173], ["Ga", 0.595, 0.682, 0.8137], ["O", 0.3369, 0.1857, 0.9601], ["O", 0.6715, 0.8317, 0.9629], ["O", 0.8365, 0.6557, 0.6717], ["Sc", 0.786, 0.2927, 0.9318], ["O", 0.1224, 0.2992, 0.9026], ["Ga", 0.4935, 0.3327, 0.7007], ["Sc", 0.4503, 0.2787, 0.8132], ["O", 0.3983, 0.1027, 0.7853], ["O", 0.2409, 0.0678, 0.9051], ["O", 0.9941, 0.4941, 0.6711], ["O", 0.5113, 0.4912, 0.6721], ["Sc", 0.9616, 0.3324, 0.7573], ["O", 0.5027, 0.9377, 0.7869], ["Sc", 0.1592, 0.4876, 0.933], ["Sc", 0.6374, 0.9577, 0.9308], ["Sc", 0.1578, 0.1788, 0.702], ["O", 0.5109, 0.1703, 0.7204], ["O", 0.0092, 0.0185, 0.9611], ["Sc", 0.3297, 0.9156, 0.8136], ["O", 0.8375, 0.6561, 0.7845], ["O", 0.3248, 0.828, 0.7264], ["O", 0.2687, 0.2455, 0.7877], ["Ga", 0.8249, 0.4921, 0.6993], ["O", 0.129, 0.3849, 0.8425], ["O", 0.7677, 0.1328, 0.9007], ["O", 0.1437, 0.3173, 0.67], ["O", 0.4889, 0.9909, 0.9599], ["Ga", 0.1249, 0.2344, 0.8159], ["O", 0.4579, 0.9174, 0.9018], ["O", 0.7081, 0.8556, 0.7919], ["O", 0.1623, 0.8356, 0.7802], ["O", 0.6354, 0.9935, 0.7319], ["O", 0.8392, 0.1794, 0.6692], ["Sc", 0.152, 0.1671, 0.9341], ["O", 0.3255, 0.6397, 0.7812], ["Ga", 0.0027, 0.6744, 0.7664], ["O", 0.3399, 0.3263, 0.7242], ["O", 0.4959, 0.0074, 0.6696], ["Ga", 0.2435, 0.0728, 0.8627], ["Ga", 0.67, 0.6795, 0.9387], ["O", 0.1243, 0.3638, 0.7841], ["Sc", 0.3234, 0.463, 0.7586], ["O", 0.9899, 0.502, 0.9618], ["Ga", 0.4718, 0.7646, 0.8765], ["Sc", 0.6199, 0.6794, 0.7022], ["Sc", 0.1573, 0.5461, 0.8109], ["Ga", 0.1375, 0.6488, 0.8728], ["O", 0.457, 0.4298, 0.8987], ["O", 0.9823, 0.1754, 0.7246], ["O", 0.3067, 0.6481, 0.9604], ["Sc", 0.3009, 0.9287, 0.9278], ["O", 0.2572, 0.7335, 0.8391], ["O", 0.5249, 0.514, 0.9611], ["O", 0.3377, 0.1735, 0.6719], ["O", 0.4692, 0.6121, 0.8488], ["O", 0.794, 0.1578, 0.7776], ["Sc", 0.9483, 0.3039, 0.8716], ["Ga", 0.6718, 0.5109, 0.7663], ["Sc", 0.9243, 0.8806, 0.8156], ["O", 0.8316, 0.3318, 0.7186], ["O", 0.0147, 0.0008, 0.6709], ["Sc", 0.6678, 0.1303, 0.6983], ["O", 0.4183, 0.0927, 0.846], ["O", 0.1673, 0.3363, 0.9619], ["Sc", 0.1868, 0.6511, 0.7021], ["O", 0.6726, 0.3478, 0.9628], ["O", 0.1305, 0.4656, 0.7245], ["O", 0.6633, 0.4941, 0.7228], ["O", 0.1222, 0.9414, 0.8343], ["Ga", 0.9952, 0.3262, 0.6945], ["O", 0.2787, 0.251, 0.8465], ["Sc", 0.9578, 0.6491, 0.9333], ["O", 0.7633, 0.2308, 0.8414], ["O", 0.6097, 0.7667, 0.9063], ["O", 0.8337, 0.6884, 0.964], ["Sc", 0.8223, 0.9816, 0.7503]]}, "structure_after_r2scan": {"lattice_angstrom": [[9.228, 5.328, 0.0], [-9.228, 5.328, 0.0], [0.0, 0.0, 43.307]], "sites_fractional": [["Si", 0.9997, 0.4986, 0.6322], ["Si", 0.1662, 0.83, 0.6333], ["Si", 0.0015, 0.9991, 0.6332], ["Si", 0.1653, 0.3317, 0.6322], ["Si", 0.3331, 0.6645, 0.6333], ["Si", 0.3345, 0.1667, 0.6331], ["Si", 0.5014, 0.4971, 0.6342], ["Si", 0.6652, 0.831, 0.6335], ["Si", 0.4992, 0.9975, 0.632], ["Si", 0.6666, 0.3324, 0.6332], ["Si", 0.8322, 0.6631, 0.6333], ["Si", 0.8351, 0.1664, 0.6315], ["C", 0.1659, 0.6649, 0.6184], ["C", 0.3317, 0.9984, 0.6188], ["C", 0.1678, 0.1659, 0.6185], ["C", 0.3347, 0.4978, 0.6192], ["C", 0.4994, 0.8317, 0.6183], ["C", 0.5006, 0.3316, 0.6187], ["C", 0.6666, 0.6642, 0.6189], ["C", 0.8341, 0.9986, 0.6188], ["C", 0.6668, 0.166, 0.6184], ["C", 0.8329, 0.4979, 0.6186], ["C", 0.9993, 0.8307, 0.6191], ["C", 0.0007, 0.3337, 0.6176], ["Si", 0.1664, 0.6664, 0.5748], ["Si", 0.3326, 0.9995, 0.5749], ["Si", 0.167, 0.1665, 0.5748], ["Si", 0.334, 0.4996, 0.5752], ["Si", 0.4998, 0.8328, 0.5749], ["Si", 0.5, 0.3331, 0.5749], ["Si", 0.6665, 0.666, 0.5751], ["Si", 0.8334, 0.9994, 0.575], ["Si", 0.6665, 0.1666, 0.5747], ["Si", 0.8331, 0.4996, 0.5748], ["Si", 0.9996, 0.8326, 0.5751], ["Si", 0.0003, 0.3337, 0.5743], ["C", 0.1667, 0.5, 0.5602], ["C", 0.3333, 0.8333, 0.5602], ["C", 0.1667, 1.0, 0.5602], ["C", 0.3333, 0.3333, 0.5602], ["C", 0.5, 0.6667, 0.5602], ["C", 0.5, 0.1667, 0.5602], ["C", 0.6667, 0.5, 0.5602], ["C", 0.8333, 0.8333, 0.5602], ["C", 0.6667, 1.0, 0.5602], ["C", 0.8333, 0.3333, 0.5602], ["C", 0.0, 0.6667, 0.5602], ["C", 0.0, 0.1667, 0.5602], ["Si", 0.1667, 0.5, 0.5165], ["Si", 0.3333, 0.8333, 0.5165], ["Si", 0.1667, 1.0, 0.5165], ["Si", 0.3333, 0.3333, 0.5165], ["Si", 0.5, 0.6667, 0.5165], ["Si", 0.5, 0.1667, 0.5165], ["Si", 0.6667, 0.5, 0.5165], ["Si", 0.8333, 0.8333, 0.5165], ["Si", 0.6667, 1.0, 0.5165], ["Si", 0.8333, 0.3333, 0.5165], ["Si", 0.0, 0.6667, 0.5165], ["Si", 0.0, 0.1667, 0.5165], ["C", 0.1667, 0.6667, 0.502], ["C", 0.3333, 0.0, 0.502], ["C", 0.1667, 0.1667, 0.502], ["C", 0.3333, 0.5, 0.502], ["C", 0.5, 0.8333, 0.502], ["C", 0.5, 0.3333, 0.502], ["C", 0.6667, 0.6667, 0.502], ["C", 0.8333, 0.0, 0.502], ["C", 0.6667, 0.1667, 0.502], ["C", 0.8333, 0.5, 0.502], ["C", 0.0, 0.8333, 0.502], ["C", 0.0, 0.3333, 0.502], ["Si", 0.1667, 0.6667, 0.4584], ["Si", 0.3333, 0.0, 0.4584], ["Si", 0.1667, 0.1667, 0.4584], ["Si", 0.3333, 0.5, 0.4584], ["Si", 0.5, 0.8333, 0.4584], ["Si", 0.5, 0.3333, 0.4584], ["Si", 0.6667, 0.6667, 0.4584], ["Si", 0.8333, 0.0, 0.4584], ["Si", 0.6667, 0.1667, 0.4584], ["Si", 0.8333, 0.5, 0.4584], ["Si", 0.0, 0.8333, 0.4584], ["Si", 0.0, 0.3333, 0.4584], ["C", 1.0, 0.5, 0.444], ["C", 0.1667, 0.8333, 0.444], ["C", 0.0, 0.0, 0.444], ["C", 0.1667, 0.3333, 0.444], ["C", 0.3333, 0.6667, 0.444], ["C", 0.3333, 0.1667, 0.444], ["C", 0.5, 0.5, 0.444], ["C", 0.6667, 0.8333, 0.444], ["C", 0.5, 1.0, 0.444], ["C", 0.6667, 0.3333, 0.444], ["C", 0.8333, 0.6667, 0.444], ["C", 0.8333, 0.1667, 0.444], ["Si", 1.0, 0.5, 0.4002], ["Si", 0.1667, 0.8333, 0.4002], ["Si", 0.0, 0.0, 0.4002], ["Si", 0.1667, 0.3333, 0.4002], ["Si", 0.3333, 0.6667, 0.4002], ["Si", 0.3333, 0.1667, 0.4002], ["Si", 0.5, 0.5, 0.4002], ["Si", 0.6667, 0.8333, 0.4002], ["Si", 0.5, 1.0, 0.4002], ["Si", 0.6667, 0.3333, 0.4002], ["Si", 0.8333, 0.6667, 0.4002], ["Si", 0.8333, 0.1667, 0.4002], ["C", 0.1667, 0.6667, 0.3857], ["C", 0.3333, 0.0, 0.3857], ["C", 0.1667, 0.1667, 0.3857], ["C", 0.3333, 0.5, 0.3857], ["C", 0.5, 0.8333, 0.3857], ["C", 0.5, 0.3333, 0.3857], ["C", 0.6667, 0.6667, 0.3857], ["C", 0.8333, 0.0, 0.3857], ["C", 0.6667, 0.1667, 0.3857], ["C", 0.8333, 0.5, 0.3857], ["C", 0.0, 0.8333, 0.3857], ["C", 0.0, 0.3333, 0.3857], ["H", 0.1667, 0.6667, 0.361], ["H", 0.3333, 0.0, 0.361], ["H", 0.1667, 0.1667, 0.361], ["H", 0.3333, 0.5, 0.361], ["H", 0.5, 0.8333, 0.361], ["H", 0.5, 0.3333, 0.361], ["H", 0.6667, 0.6667, 0.361], ["H", 0.8333, 0.0, 0.361], ["H", 0.6667, 0.1667, 0.361], ["H", 0.8333, 0.5, 0.361], ["H", 0.0, 0.8333, 0.361], ["H", 0.0, 0.3333, 0.361], ["Si", 0.9987, 0.5017, 0.0003], ["Si", 0.1633, 0.8327, 0.9996], ["Si", 0.0008, 0.0025, 0.999], ["Si", 0.1674, 0.3343, 0.0002], ["Si", 0.3296, 0.6645, 0.998], ["Si", 0.3344, 0.1708, 0.9994], ["Si", 0.5048, 0.5034, 0.9993], ["Si", 0.6673, 0.8333, 0.0013], ["Si", 0.4979, 0.9988, 0.9986], ["Si", 0.6684, 0.3361, 0.0008], ["Si", 0.8345, 0.6721, 0.002], ["Si", 0.828, 0.1632, 0.9995], ["C", 0.166, 0.6675, 0.0142], ["C", 0.3322, 0.0012, 0.0129], ["C", 0.1675, 0.1683, 0.0143], ["C", 0.3354, 0.5012, 0.0135], ["C", 0.498, 0.8325, 0.0134], ["C", 0.5009, 0.3353, 0.0142], ["C", 0.6665, 0.6678, 0.0155], ["C", 0.8339, 0.0009, 0.0143], ["C", 0.6639, 0.1662, 0.0143], ["C", 0.834, 0.5029, 0.0149], ["C", 0.0015, 0.8373, 0.0149], ["C", 0.9979, 0.3328, 0.0134], ["Si", 0.1666, 0.6668, 0.0578], ["Si", 0.3332, 0.0002, 0.0574], ["Si", 0.1668, 0.1667, 0.0579], ["Si", 0.3341, 0.5004, 0.0575], ["Si", 0.4991, 0.8329, 0.0575], ["Si", 0.4998, 0.3336, 0.058], ["Si", 0.6661, 0.6665, 0.0586], ["Si", 0.8337, 0.0003, 0.058], ["Si", 0.6658, 0.1661, 0.0579], ["Si", 0.8337, 0.5005, 0.0583], ["Si", 0.0006, 0.8344, 0.0582], ["Si", 0.9994, 0.333, 0.0577], ["C", 0.1667, 0.5, 0.0726], ["C", 0.3333, 0.8333, 0.0726], ["C", 0.1667, 1.0, 0.0726], ["C", 0.3333, 0.3333, 0.0726], ["C", 0.5, 0.6667, 0.0726], ["C", 0.5, 0.1667, 0.0726], ["C", 0.6667, 0.5, 0.0726], ["C", 0.8333, 0.8333, 0.0726], ["C", 0.6667, 1.0, 0.0726], ["C", 0.8333, 0.3333, 0.0726], ["C", 0.0, 0.6667, 0.0726], ["C", 0.0, 0.1667, 0.0726], ["Si", 0.1667, 0.5, 0.1163], ["Si", 0.3333, 0.8333, 0.1163], ["Si", 0.1667, 1.0, 0.1163], ["Si", 0.3333, 0.3333, 0.1163], ["Si", 0.5, 0.6667, 0.1163], ["Si", 0.5, 0.1667, 0.1163], ["Si", 0.6667, 0.5, 0.1163], ["Si", 0.8333, 0.8333, 0.1163], ["Si", 0.6667, 1.0, 0.1163], ["Si", 0.8333, 0.3333, 0.1163], ["Si", 0.0, 0.6667, 0.1163], ["Si", 0.0, 0.1667, 0.1163], ["C", 0.1667, 0.6667, 0.1308], ["C", 0.3333, 0.0, 0.1308], ["C", 0.1667, 0.1667, 0.1308], ["C", 0.3333, 0.5, 0.1308], ["C", 0.5, 0.8333, 0.1308], ["C", 0.5, 0.3333, 0.1308], ["C", 0.6667, 0.6667, 0.1308], ["C", 0.8333, 0.0, 0.1308], ["C", 0.6667, 0.1667, 0.1308], ["C", 0.8333, 0.5, 0.1308], ["C", 0.0, 0.8333, 0.1308], ["C", 0.0, 0.3333, 0.1308], ["Si", 0.1667, 0.6667, 0.1744], ["Si", 0.3333, 0.0, 0.1744], ["Si", 0.1667, 0.1667, 0.1744], ["Si", 0.3333, 0.5, 0.1744], ["Si", 0.5, 0.8333, 0.1744], ["Si", 0.5, 0.3333, 0.1744], ["Si", 0.6667, 0.6667, 0.1744], ["Si", 0.8333, 0.0, 0.1744], ["Si", 0.6667, 0.1667, 0.1744], ["Si", 0.8333, 0.5, 0.1744], ["Si", 0.0, 0.8333, 0.1744], ["Si", 0.0, 0.3333, 0.1744], ["C", 1.0, 0.5, 0.1888], ["C", 0.1667, 0.8333, 0.1888], ["C", 0.0, 0.0, 0.1888], ["C", 0.1667, 0.3333, 0.1888], ["C", 0.3333, 0.6667, 0.1888], ["C", 0.3333, 0.1667, 0.1888], ["C", 0.5, 0.5, 0.1888], ["C", 0.6667, 0.8333, 0.1888], ["C", 0.5, 1.0, 0.1888], ["C", 0.6667, 0.3333, 0.1888], ["C", 0.8333, 0.6667, 0.1888], ["C", 0.8333, 0.1667, 0.1888], ["Si", 1.0, 0.5, 0.2326], ["Si", 0.1667, 0.8333, 0.2326], ["Si", 0.0, 0.0, 0.2326], ["Si", 0.1667, 0.3333, 0.2326], ["Si", 0.3333, 0.6667, 0.2326], ["Si", 0.3333, 0.1667, 0.2326], ["Si", 0.5, 0.5, 0.2326], ["Si", 0.6667, 0.8333, 0.2326], ["Si", 0.5, 1.0, 0.2326], ["Si", 0.6667, 0.3333, 0.2326], ["Si", 0.8333, 0.6667, 0.2326], ["Si", 0.8333, 0.1667, 0.2326], ["C", 0.1667, 0.6667, 0.2471], ["C", 0.3333, 0.0, 0.2471], ["C", 0.1667, 0.1667, 0.2471], ["C", 0.3333, 0.5, 0.2471], ["C", 0.5, 0.8333, 0.2471], ["C", 0.5, 0.3333, 0.2471], ["C", 0.6667, 0.6667, 0.2471], ["C", 0.8333, 0.0, 0.2471], ["C", 0.6667, 0.1667, 0.2471], ["C", 0.8333, 0.5, 0.2471], ["C", 0.0, 0.8333, 0.2471], ["C", 0.0, 0.3333, 0.2471], ["H", 0.1667, 0.6667, 0.2718], ["H", 0.3333, 0.0, 0.2718], ["H", 0.1667, 0.1667, 0.2718], ["H", 0.3333, 0.5, 0.2718], ["H", 0.5, 0.8333, 0.2718], ["H", 0.5, 0.3333, 0.2718], ["H", 0.6667, 0.6667, 0.2718], ["H", 0.8333, 0.0, 0.2718], ["H", 0.6667, 0.1667, 0.2718], ["H", 0.8333, 0.5, 0.2718], ["H", 0.0, 0.8333, 0.2718], ["H", 0.0, 0.3333, 0.2718], ["O", 0.3224, 0.6586, 0.6702], ["Sc", 0.8113, 0.4193, 0.8226], ["O", 0.6599, 0.8239, 0.6704], ["Sc", 0.338, 0.9864, 0.7001], ["O", 0.6625, 0.339, 0.784], ["Sc", 0.2088, 0.0517, 0.767], ["O", 0.7722, 0.7285, 0.8406], ["O", 0.0056, 0.9999, 0.7755], ["O", 0.805, 0.1486, 0.9618], ["O", 0.5963, 0.9249, 0.8505], ["O", 0.7732, 0.6033, 0.9114], ["O", 0.8184, 0.8229, 0.7233], ["Sc", 0.3107, 0.4219, 0.8735], ["O", 0.6436, 0.4207, 0.8423], ["O", 0.1671, 0.8266, 0.672], ["O", 0.2877, 0.6, 0.8915], ["Sc", 0.6562, 0.5721, 0.8725], ["Sc", 0.9824, 0.8324, 0.7002], ["O", 0.61, 0.2437, 0.9074], ["O", 0.4879, 0.6583, 0.7345], ["O", 0.1517, 0.8243, 0.9615], ["Sc", 0.6007, 0.1054, 0.8732], ["O", 0.9906, 0.6529, 0.7224], ["O", 0.5318, 0.5158, 0.788], ["O", 0.9561, 0.0839, 0.8311], ["Sc", 0.5168, 0.3304, 0.9325], ["O", 0.9946, 0.5141, 0.8486], ["O", 0.986, 0.5046, 0.7843], ["Ga", 0.4493, 0.7941, 0.7541], ["O", 0.9753, 0.4343, 0.9071], ["O", 0.1369, 0.7525, 0.9042], ["O", 0.1687, 0.0017, 0.7211], ["O", 0.6681, 0.3374, 0.6721], ["Sc", 0.5911, 0.1271, 0.7644], ["Sc", 0.7479, 0.0341, 0.8185], ["Ga", 0.6128, 0.6825, 0.8142], ["O", 0.339, 0.1854, 0.9608], ["O", 0.6721, 0.827, 0.9633], ["O", 0.8361, 0.6549, 0.672], ["Sc", 0.7948, 0.293, 0.9321], ["O", 0.136, 0.2977, 0.9026], ["Ga", 0.4973, 0.331, 0.7003], ["Sc", 0.4631, 0.2804, 0.8137], ["O", 0.4064, 0.1043, 0.7858], ["O", 0.2561, 0.0684, 0.9059], ["O", 0.9944, 0.4932, 0.6713], ["O", 0.5126, 0.4904, 0.6723], ["Sc", 0.9674, 0.3325, 0.7572], ["O", 0.5035, 0.9313, 0.7867], ["Sc", 0.1675, 0.4871, 0.933], ["Sc", 0.6462, 0.9575, 0.9316], ["Sc", 0.1612, 0.1778, 0.701], ["O", 0.512, 0.1659, 0.7208], ["O", 0.0114, 0.0149, 0.9613], ["Sc", 0.3315, 0.9149, 0.8133], ["O", 0.8457, 0.6584, 0.7834], ["O", 0.3277, 0.8255, 0.7264], ["O", 0.2835, 0.2537, 0.7882], ["Ga", 0.8278, 0.4907, 0.699], ["O", 0.1427, 0.3838, 0.8428], ["O", 0.7798, 0.1317, 0.9015], ["O", 0.1459, 0.3181, 0.6701], ["O", 0.4918, 0.9883, 0.9603], ["Ga", 0.1358, 0.2339, 0.8161], ["O", 0.4694, 0.9146, 0.9021], ["O", 0.7224, 0.8571, 0.7929], ["O", 0.1643, 0.8408, 0.78], ["O", 0.6438, 0.9961, 0.7323], ["O", 0.841, 0.1793, 0.6693], ["Sc", 0.1566, 0.1631, 0.9348], ["O", 0.3267, 0.633, 0.7806], ["Ga", 0.0103, 0.6751, 0.7658], ["O", 0.343, 0.3199, 0.7247], ["O", 0.4986, 0.0065, 0.6698], ["Ga", 0.2588, 0.0736, 0.8635], ["Ga", 0.6759, 0.6761, 0.939], ["O", 0.1279, 0.359, 0.7843], ["Sc", 0.3315, 0.4585, 0.7595], ["O", 0.9923, 0.5015, 0.9617], ["Ga", 0.4866, 0.7635, 0.8766], ["Sc", 0.626, 0.6786, 0.702], ["Sc", 0.1642, 0.5425, 0.8112], ["Ga", 0.1505, 0.6477, 0.8725], ["O", 0.4718, 0.4296, 0.8987], ["O", 0.9871, 0.1751, 0.7245], ["O", 0.3093, 0.6482, 0.9606], ["Sc", 0.3104, 0.9235, 0.9282], ["O", 0.2682, 0.7328, 0.8386], ["O", 0.5296, 0.5102, 0.961], ["O", 0.3397, 0.1723, 0.6719], ["O", 0.4866, 0.6121, 0.8493], ["O", 0.8015, 0.1569, 0.7785], ["Sc", 0.9613, 0.2967, 0.8726], ["Ga", 0.6806, 0.5088, 0.7662], ["Sc", 0.9412, 0.8806, 0.8154], ["O", 0.8338, 0.3305, 0.7189], ["O", 0.0163, 0.0003, 0.6709], ["Sc", 0.6699, 0.1291, 0.6982], ["O", 0.4306, 0.0899, 0.8464], ["O", 0.1682, 0.3329, 0.962], ["Sc", 0.1878, 0.6491, 0.7016], ["O", 0.6755, 0.3434, 0.963], ["O", 0.1318, 0.4644, 0.7243], ["O", 0.6666, 0.4916, 0.7229], ["O", 0.1371, 0.9406, 0.8353], ["Ga", 0.9971, 0.3253, 0.6944], ["O", 0.2919, 0.2497, 0.8469], ["Sc", 0.9684, 0.6547, 0.9342], ["O", 0.7766, 0.2278, 0.8423], ["O", 0.6225, 0.7664, 0.9067], ["O", 0.8372, 0.6869, 0.9644], ["Sc", 0.8304, 0.9827, 0.7506]]}, "definitions": "The barrier for holes is the channel's valence edge less the insulator's, and that for electrons is the insulator's conduction edge less the channel's. By our own rule, the glass's valence edge passes over one filled level for every 20 anions, which in oxides usually puts it 0.2 to 0.7 eV under the highest, and with nitrogen can put it further. Its conduction edge passes over up to as many empty levels that are spread over fewer than ten atoms.", "run_times": ["r²SCAN and HSE06 on the channel's crystal (8 atoms): 8 s on 16 vCPUs (Intel Xeon).", "melt, quench and vibrations of the glass with PET-MAD, 6 runs (110 atoms): 2,546 to 2,725 s each on 4 vCPUs (Intel Xeon).", "r²SCAN relaxation of the glass in the DFT code, 6 runs (110 atoms): 106 to 721 s each on 16 vCPUs (AMD EPYC, Intel Xeon).", "levels of the glass in the DFT code, once with HSE06 and twice with dielectric-dependent PBE0, 6 runs (110 atoms): 258 to 551 s each on 16 vCPUs (AMD EPYC, Intel Xeon).", "melt and quench of the insulator on the channel with PET-MAD, 10 runs (280 atoms): 1,276 to 1,896 s each on 16 vCPUs (AMD EPYC).", "r²SCAN relaxation of the stack in the DFT code, 10 runs (376 atoms): 144 to 460 s each on 16 vCPUs (Intel Xeon)."]}